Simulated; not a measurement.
{"formula": "SrCoGe2O6", "space_group": "C2/c", "property": "lattice thermal conductivity", "of": {"temperature_K": 300}, "method": {"name": "the phonons' Boltzmann equation with three-phonon, four-phonon and isotope scattering but none by spins, and wave-like tunnelling between branches, on forces from r²SCAN+U", "program": "The DFT code, phono3py 4.13 and FourPhonon 1.3, with our own scripts for the force constants", "known_error": "In our test of r²SCAN near 300 K on 44 crystals that are bonded in three dimensions, it lay typically 13% above single crystals' measured values and 50% above polycrystals', and one in ten was off by a factor of 2. None of those was a metal or a magnet, or held hydrogen."}, "notes": ["Those differ slightly, which adds to the error of any difference between the runs, and can by itself fail a check.", "The crystal is taken as perfectly ordered, and any mixing of its elements on one kind of site, as in a solid solution, would usually lower the conductivity, and greatly if their masses differ widely.", "The conductivity is a mean over directions, for the perfect lattice as it is at 0 K, whether or not that survives to this temperature.", "The force constants were fitted to the forces in 36 randomly displaced supercells, with Born charges found by perturbation theory with PBEsol+U, on the crystal as relaxed in that, with a U of 3.32 eV on Co.", "The forces are those of the antiferromagnetic state that was calculated, at 0 K. Heat that the spins carry is left out, and so is their scattering of phonons. That scattering would lower the lattice's part, above all where the spins are disordered. In our test at 300 K, MnF₂, MnO and MnTe, and NiO and Fe₂O₃ with a U, came out at 0.7 to 1.4 times their measured conductivities, but Cr₂O₃ at 3.4 times.", "The strongest bonds set the cubic forces' share, which says little of a loosely held atom.", "The carriers' medians are weighted by the heat that each mode carries, and that of the free path needn't be the product of the other two. These medians follow whichever modes still carry the heat, so more scattering can raise them.", "Branches are counted from the lowest at each wavevector.", "The phonons' mesh has 350 wavevectors, and a listed mode's share of the heat is that of all its equivalent wavevectors together. The modes nearest Γ also stand for the longer waves that the mesh misses, so their shares, and those of the lowest frequencies, depend on the mesh.", "Tunnelling between branches is in the conductivity, and is left out of the shares of the heat and of the medians.", "The heat capacity and the diffusivity too are the vibrations' alone.", "Wavevectors q are in the reciprocal axes of the conventional cell.", "The remaining notes are on the crystal's structure and ground state.", "In our tests on oxides, the gap in r²SCAN with a U missed measured ones by 0.5 eV on average, and was about as often too wide as too narrow.", "r²SCAN+U can choose the wrong magnetic order, or give one to a crystal that really has none."], "values": {"conductivity_W_per_m_K": 4.9, "conductivity_by_axis_W_per_m_K": {"a": 5.1, "b": 4.2, "c": 5.3}, "principal_conductivities_W_per_m_K": [4.2, 4.9, 5.7], "isotopically_pure_conductivity_W_per_m_K": 5.0, "conductivity_in_100_nm_grains_W_per_m_K": 3.4, "conductivity_by_axis_within_one_100_nm_grain_W_per_m_K": {"a": 3.4, "b": 2.9, "c": 3.8}, "frequency_below_which_heat_is_carried_in_100_nm_grains_cm-1": {"50%": 74, "90%": 215}, "percent_of_heat_by_the_lowest_three_branches_in_100_nm_grains": 61, "lattice_thermal_diffusivity_mm2_per_s": 2.0, "isochoric_heat_capacity_MJ_per_m3_K": 2.49, "heat_carriers": {"median_free_path_nm": 35, "median_speed_km_per_s": 2.8, "median_lifetime_ps": 11, "percent_of_heat_capacity_that_carries_half_the_heat": 0.66}, "frequency_below_which_heat_is_carried_cm-1": {"50%": 57, "90%": 174}, "percent_of_heat_by_frequency_cm-1": {"0 to 50": 40, "50 to 100": 38, "100 to 150": 9, "150 to 200": 5, "200 to 250": 3, "250 to 300": 1, "over 300": 4}, "percent_of_heat_by_branch": {"1": 28, "2": 22, "3": 22, "4": 5, "5": 2, "6": 2, "7 to 60": 18}, "modes_that_carry_the_most_heat": [{"branch": 3, "at": "q = (1/5, 0, 0)", "equivalent_wavevectors": 2, "frequency_cm-1": 41, "speed_km_per_s": 5.9, "lifetime_ps": 45, "percent_of_heat": 5.0}, {"branch": 3, "at": "q = (0, 1/5, 0)", "equivalent_wavevectors": 2, "frequency_cm-1": 39, "speed_km_per_s": 5.3, "lifetime_ps": 36, "percent_of_heat": 3.6}, {"branch": 1, "at": "q = (1/5, 1/5, 0)", "equivalent_wavevectors": 4, "frequency_cm-1": 27, "speed_km_per_s": 2.8, "lifetime_ps": 65, "percent_of_heat": 3.1}, {"branch": 3, "at": "q = (0, 0, 1/7)", "equivalent_wavevectors": 2, "frequency_cm-1": 54, "speed_km_per_s": 5.6, "lifetime_ps": 20, "percent_of_heat": 2.9}, {"branch": 1, "at": "q = (0, 0, 1/7)", "equivalent_wavevectors": 2, "frequency_cm-1": 29, "speed_km_per_s": 3.2, "lifetime_ps": 50, "percent_of_heat": 2.2}, {"branch": 3, "at": "q = (1/5, 1/5, 0)", "equivalent_wavevectors": 4, "frequency_cm-1": 58, "speed_km_per_s": 5.5, "lifetime_ps": 11, "percent_of_heat": 2.1}, {"branch": 3, "at": "q = (1/5, 0, −1/7)", "equivalent_wavevectors": 2, "frequency_cm-1": 54, "speed_km_per_s": 5.2, "lifetime_ps": 18, "percent_of_heat": 2.0}, {"branch": 1, "at": "q = (1/5, 1/5, −1/7)", "equivalent_wavevectors": 4, "frequency_cm-1": 34, "speed_km_per_s": 2.7, "lifetime_ps": 42, "percent_of_heat": 2.0}], "heat_capacity_weighted_anharmonic_linewidth_percent_of_frequency": 1.9, "cubic_forces_at_classical_thermal_displacements_percent_of_harmonic": 16, "four_phonon_percent_of_heat_carrying_phonons_scattering": 4, "tunnelling_percent_of_conductivity": 8}, "structure": {"cell": {"a": 10.264, "b": 9.273, "c": 5.501, "beta": 105.53}, "sites": [["Sr", "4e", 0, 0.1947, 0.25], ["Co", "4e", 0, 0.5917, 0.25], ["Ge", "8f", 0.2188, 0.0961, 0.789], ["O", "8f", 0.1071, 0.4161, 0.1325], ["O", "8f", 0.1452, 0.0201, 0.0206], ["O", "8f", 0.1444, 0.2597, 0.6896]], "relaxed_in": "r²SCAN+U (U = 2.3 eV on Co)", "starting_structure": "a calculated one from the Materials Cloud three-dimensional crystals database, as copied in the data set Massive Atomic Diversity"}, "ground_state": {"method": "r²SCAN+U", "program": "dft", "energy_above_hull_meV_per_atom": 0, "magnetic_order": "antiferromagnetic"}, "notes_on_the_results": {"notes": ["The direction of the lowest principal value lies along b.", "The conductivity would be 4% higher without four-phonon scattering, and unchanged in the relaxation-time approximation.", "Our own correction for the longest sound waves, which phono3py's mesh samples poorly, gives 15% of the conductivity.", "The grains' walls are taken to scatter every phonon. The conductivity in grains includes 0.42 W/(m K) of tunnelling, which was calculated again with the walls' scattering added to the modes' widths. The values by axis within one grain include tunnelling.", "Tunnelling isn't calculated again for the mean values without four-phonon scattering and with one isotope of each element, but is held at 0.42 W/(m K).", "By the fitted force constants, the lowest optical mode at Γ is 73 cm⁻¹, with 57% of its kinetic energy on Sr, 31% on Ge and 11% on O; and the lowest mode of the waves that double the cell, at q = (1/2, 1/2, 0), is 57 cm⁻¹, with 37% of its kinetic energy on Ge, 31% on Sr, 19% on O and 13% on Co. A mode can be low because its atoms are heavy, so these shares needn't show which atom is held most loosely.", "A separate calculation of its harmonic spectrum, by frozen waves, found no imaginary mode at its own wavevectors."]}, "run_times": {"this_property": ["Drawing of randomly displaced supercells: 3 s on 4 vCPUs (AMD EPYC).", "r²SCAN+U single point, 25 runs (spin-polarised): from 3.1 min (200 atoms, 2 k-points) to 17 min (200 atoms, 4 k-points) on 16 vCPUs (AMD EPYC), summing to 3.3 h.", "r²SCAN+U single point (120 atoms, 3 k-points, spin-polarised): 3.4 min on 32 vCPUs (AMD EPYC).", "r²SCAN+U single point, with its SCF unconverged, 11 runs (spin-polarised): from 15 min (120 atoms, 4 k-points) to 4.5 h (200 atoms, 4 k-points) on 16 vCPUs (AMD EPYC), summing to 14 h.", "r²SCAN+U single point, 11 runs (spin-polarised): from 42 min (120 atoms, 4 k-points) to 4.2 h (200 atoms, 4 k-points) on 32 vCPUs, summing to 18 h.", "r²SCAN+U single point, 3 runs (spin-polarised): from 18 min (120 atoms, 4 k-points) to 36 min (200 atoms, 1 k-point) on 16 vCPUs (AMD EPYC), summing to 85 min.", "PBEsol+U single point, 2 runs (40 atoms, 20 k-points, spin-polarised): 24 to 41 s each on 4 vCPUs (AMD EPYC).", "PBEsol+U single point (40 atoms, 84 k-points, spin-polarised): 28 s on 16 vCPUs (AMD EPYC).", "PBEsol+U search for the lowest filling of the orbitals (40 atoms, 6 k-points, spin-polarised, light settings): 99 s on 4 vCPUs (AMD EPYC).", "PBEsol+U relaxation (40 atoms, 20 k-points, spin-polarised, 6 steps): 20 s on 16 vCPUs (AMD EPYC).", "PBEsol+U single point with band energies, 3 runs (40 atoms, 84 k-points, spin-polarised): from 31 s (bands at 17 k-points) to 1.8 min (bands at 58 k-points) on 16 vCPUs, summing to 3.0 min.", "PBEsol+U DFPT permittivity and Born charges with their ground state (40 atoms, 45 k-points, 96-point k-mesh for the field's response in a reduced basis, spin-polarised): 12 min on 32 vCPUs (AMD EPYC).", "phono3py and FourPhonon, phonon Boltzmann transport with three-phonon scattering and randomly sampled four-phonon processes, after a fit of force constants to given forces (20 atoms, 350 three-phonon q-points): 5.0 min on 16 vCPUs (AMD EPYC).", "Together these used 890 vCPU-hours."]}}